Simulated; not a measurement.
{"formula": "Sr3OS2", "space_group": "P-3m1", "property": "elastic stiffness", "method": {"name": "r²SCAN, from the stresses under strains of about 1% with the atoms relaxed, at 0 K", "program": "dft", "known_error": "In our tests of r²SCAN on semiconductors and insulators without moments, the bulk modulus was typically 6% from the measured one (167 crystals), and the shear modulus 4%, mostly too high (57)."}, "notes": ["The constants are the independent ones, in Voigt's notation, with x along a and y in the plane of a and b.", "The first three moduli are a polycrystal's, as Hill's means of Reuss's and Voigt's bounds, and they give the sound speeds and the Debye temperature. The hydrostatic bulk modulus is a single crystal's, in the limit of zero pressure. The minimum conductivity is Cahill's estimate of what vibrations alone would carry in the same solid fully disordered, at high temperature, and isn't the crystal's.", "An elastically stable crystal can still have unstable vibrations.", "The remaining notes are on the crystal's structure and ground state.", "The gap in r²SCAN is typically 20 to 30% too narrow, by our tests."], "structure": {"cell": {"a": 4.052, "c": 10.024}, "sites": [["Sr", "1a", 0, 0, 0], ["Sr", "2d", "1/3", "2/3", 0.361], ["O", "1b", 0, 0, 0.5], ["S", "2d", "1/3", "2/3", 0.8193]], "relaxed_in": "r²SCAN", "starting_structure": "a calculated one from the Open Quantum Materials Database"}, "values": {"bulk_modulus_GPa": 60.5, "shear_modulus_GPa": 34.6, "young_modulus_GPa": 87.2, "poisson_ratio": 0.26, "elastically_stable": true, "elastic_constants_GPa": {"C11": 97.9, "C12": 45.0, "C13": 38.1, "C33": 106, "C44": 45.8, "C14": 1.5}, "density_g_per_cm3": 4.0, "hydrostatic_bulk_modulus_GPa": 60.5, "bulk_modulus_bounds_GPa": [60.5, 60.5], "shear_modulus_bounds_GPa": [33.6, 35.7], "universal_anisotropy_index": 0.32, "bulk_over_shear_modulus": 1.75, "young_moduli_along_x_y_z_GPa": [72.5, 72.5, 86.1], "linear_compressibilities_along_x_y_z_per_TPa": [5.55, 5.55, 5.42], "longitudinal_sound_speed_km_per_s": 5.17, "transverse_sound_speed_km_per_s": 2.94, "mean_sound_speed_km_per_s": 3.27, "debye_temperature_K": 339, "minimum_lattice_thermal_conductivity_W_per_m_K": 0.74}, "ground_state": {"method": "r²SCAN", "program": "dft", "energy_above_hull_meV_per_atom": 103, "magnetic_order": "none"}, "run_times": {"this_property": ["r²SCAN relaxation in a fixed cell for the elastic constants, 5 runs (6 atoms, 144 k-points): from 7 s (2 steps) to 16 s (4 steps) on 4 vCPUs (Intel Xeon), summing to 62 s."]}}